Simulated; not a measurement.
{"formula": "LiRhZnSn", "space_group": "F-43m", "property": "relaxed structure and formation energy", "method": {"name": "r²SCAN", "program": "dft", "known_error": "On alloys and other crystals with few anions or none in our tests, it missed measured formation enthalpies by 0.05 eV per atom and volumes by 1.5% on average. Its competing phases and elements may have used any of our builds. Put on one zero, their energies agreed within 0.13 meV per atom in nine of ten, but about one magnetic run in fifty ended in another state."}, "notes": ["A learned potential took the relaxation's first steps, and DFT finished it. No distortion of lower symmetry was looked for, except any that an order of spins or orbitals brings, so the crystal may be unstable against one.", "The values with spin–orbit coupling rest on a further run, with no atom moved. All the others leave it out.", "The hull is built from a list of measured and predicted phases of these elements, in the same method. Most of those were relaxed by a learned potential and then loosely by DFT, which in a few left the potential's cell as it was.", "In our tests the cohesive energies of 22 transition metals missed by 0.4 eV per atom on average, and a compound carries its elements' errors in proportion.", "The states at the Fermi level are averaged over about 0.1 eV.", "The formation energy is relative to bcc Li, fcc Rh, hcp Zn and grey Sn.", "Our list of phases has no other structure of this formula, so none was compared.", "r²SCAN puts grey tin, the reference for Sn, about 0.1 eV per atom too far below white tin, the metal (against the real difference in Mehl et al., arXiv:2010.07168). So a metal's formation energy can be about 0.1 eV too high for each Sn atom, as our fit to measured intermetallics also finds, with a wide scatter. That changes its energy above the hull only where elemental Sn is a competing phase."], "values": {"formation_energy_eV_per_atom": -0.457, "energy_above_hull_meV_per_atom": 12, "cohesive_energy_eV_per_atom": 3.39, "band_gap_eV": 0.0, "states_at_fermi_level_per_eV_per_atom": 0.35, "unenhanced_sommerfeld_coefficient_mJ_per_K2_per_mol_of_atoms": 0.82, "density_g_per_cm3": 8.06, "volume_Å3_per_atom": 15.14, "magnetic_order": "none", "formation_energy_with_spin_orbit_eV_per_atom": -0.455, "band_gap_with_spin_orbit_eV": 0.0, "states_at_fermi_level_with_spin_orbit_per_eV_per_atom": 0.35, "dimensions_of_bonding": 3, "is_polar": false, "nearest_neighbours_Å": {"Li–Sn": 2.7, "Li–Zn": 2.7, "Rh–Zn": 2.7}, "neighbours": {"Li": "4 Zn at 2.70 Å, 4 Sn at 2.70 Å and 6 Rh at 3.12 Å", "Rh": "4 Zn at 2.70 Å, 4 Sn at 2.70 Å and 6 Li at 3.12 Å", "Zn": "4 Li at 2.70 Å, 4 Rh at 2.70 Å and 6 Sn at 3.12 Å", "Sn": "4 Li at 2.70 Å, 4 Rh at 2.70 Å and 6 Zn at 3.12 Å"}, "lowest_mixture_of_other_formulas": [{"formula": "Li2RhSn2", "space_group": "R-3m", "share_of_atoms": 0.556, "formation_energy_eV_per_atom": -0.487, "structure_is_by_analogy": true}, {"formula": "Rh2Zn5", "space_group": "Pbam", "share_of_atoms": 0.324, "formation_energy_eV_per_atom": -0.411, "structure_is_by_analogy": true}, {"formula": "Li3Rh2Sn2", "space_group": "R-3m", "share_of_atoms": 0.065, "formation_energy_eV_per_atom": -0.54, "structure_is_by_analogy": true}, {"formula": "Rh3Zn2Sn", "space_group": "P-3m1", "share_of_atoms": 0.056, "formation_energy_eV_per_atom": -0.543, "structure_is_by_analogy": true}], "energy_above_that_mixture_meV_per_atom": 12}, "structure": {"cell": {"a": 6.233}, "sites": [["Li", "4a", 0, 0, 0], ["Rh", "4b", 0.5, 0.5, 0.5], ["Zn", "4c", 0.25, 0.25, 0.25], ["Sn", "4d", 0.75, 0.75, 0.75]], "relaxed_in": "r²SCAN", "before_relaxation": {"source": "a calculated one from the Open Quantum Materials Database", "space_group": "F-43m", "cell": {"a": 6.284}, "sites": [["Li", "4a", 0, 0, 0], ["Rh", "4b", 0.5, 0.5, 0.5], ["Zn", "4c", 0.25, 0.25, 0.25], ["Sn", "4d", 0.75, 0.75, 0.75]]}}, "notes_on_the_results": {"notes": ["The relaxed crystal is itself among the listed phases, one from Alexandria.", "No lower state came from starting with parallel or opposed spins."]}, "run_times": {"relaxation_and_ground_state": ["The learned potential PET-MAD, first guess at the structure, which DFT may not use (4 atoms): 14 s on 4 vCPUs (AMD EPYC).", "r²SCAN single point, 7 runs: from 4 s (4 atoms, 8×8×8 k-mesh, spin-polarised, light settings) to 14 s (8 atoms, 256 k-points, spin-polarised, light settings) on 4 vCPUs (Intel Xeon), summing to 50 s.", "r²SCAN relaxation, 2 runs (4 atoms, 4 steps): 9 s (9×9×9 k-mesh) and 16 s (15×15×15 k-mesh) on 4 vCPUs (Intel Xeon).", "r²SCAN single point with band energies (4 atoms, 9×9×9 k-mesh, bands at 132 k-points): 11 s on 4 vCPUs (Intel Xeon).", "r²SCAN single point with density of states (4 atoms, 13×13×13 k-mesh): 13 s on 4 vCPUs (Intel Xeon).", "r²SCAN+SOC single point with density of states (4 atoms, 13×13×13 k-mesh): 13 s on 16 vCPUs (Intel Xeon).", "Together these used 11 vCPU-minutes."]}}